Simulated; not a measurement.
{"formula": "C10H22N4O10", "space_group": "C2", "property": "band gap under pressure", "method": {"name": "r²SCAN+rVV10, from cells of slightly less and more volume with the shape and atoms relaxed, at 0 K", "program": "dft", "known_error": "In our tests of r²SCAN on nine mostly stiff crystals without moments, the gap's dE/d ln V was on average 1.0 eV from the measured one and its dE/dP 7 meV per GPa, though a soft crystal's error per GPa can be many times that."}, "notes": ["Its molecules, chains or layers are only weakly bound to one another, so the modulus, and any slope per GPa, is rough.", "The remaining notes are on the crystal's structure and ground state.", "In a crystal of molecules, the gap in r²SCAN+rVV10 was typically 35 to 45% narrower than by G₀W₀ in our tests."], "caution": "Some of these results are doubtful; see the notes after them.", "structure": {"cell": {"a": 11.49, "b": 6.607, "c": 10.464, "beta": 101.44}, "sites": [["C", "4c", 0.008, 0.0008, 0.136], ["C", "4c", 0.0268, 0.0039, 0.2834], ["C", "4c", 0.1035, 1, 0.9481], ["C", "4c", 0.1095, 1.0006, 0.0824], ["C", "4c", 0.2171, 0.9916, 0.8978], ["H", "4c", 0.0174, 0.3788, 0.2351], ["H", "4c", 0.0287, 0.6345, 0.2376], ["H", "4c", 0.0689, 0.5177, 0.8828], ["H", "4c", 0.0785, 0.5018, 0.1213], ["H", "4c", 0.0746, 0.7046, 0.5969], ["H", "4c", 0.1202, 0.1909, 0.4942], ["H", "4c", 0.1795, 0.3777, 0.5957], ["H", "4c", 0.197, 0.1357, 0.6467], ["H", "4c", 0.1922, 0.7418, 0.6854], ["H", "4c", 0.1968, 0.9992, 0.1452], ["H", "4c", 0.2323, 0.7226, 0.4701], ["O", "4c", 0.0252, 0.1741, 0.3374], ["O", "4c", 0.0528, 0.8399, 0.3436], ["O", "4c", 0.1546, 0.6489, 0.6161], ["O", "4c", 0.1868, 0.5126, 0.0225], ["O", "4c", 0.2097, 0.9624, 0.7767], ["N", "4c", 0.0132, 0.5081, 0.1774], ["N", "4c", 0.1916, 0.231, 0.5673]], "relaxed_in": "r²SCAN+rVV10", "starting_structure": "a measured one from the Crystallography Open Database"}, "values": {"gap_slope_with_pressure_meV_per_GPa": -14.4, "gap_slope_with_log_volume_eV": 0.43, "least_direct_gap_slope_with_log_volume_eV": 0.21, "hydrostatic_bulk_modulus_GPa": 29.9}, "ground_state": {"method": "r²SCAN+rVV10", "program": "dft", "energy_above_hull_meV_per_atom": 71, "band_gap_eV": 3.48, "magnetic_order": "none"}, "notes_on_the_results": {"notes": ["With 2% less and more volume (steps of 0.02 in ln V), and the shape and atoms relaxed, the pressure changes by +0.61 and −0.58 GPa, which is a bulk modulus of 29.9 GPa. Each 1% of volume changes a by 0.17%, b by 0.47% and c by 0.34%, and the angles too.", "The r²SCAN+rVV10 gap changes by −7 meV when squeezed and by +10 meV when stretched, so dE/d ln V is 0.43 eV and dE/dP is −14.4 meV per GPa.", "The least direct gap changes by −4 meV when squeezed and by +5 meV when stretched, so its dE/d ln V is 0.21 eV and its dE/dP is −7.1 meV per GPa.", "A slope of under 1 eV in the volume is within the method's error, so even its sign is unsure."]}, "run_times": {"this_property": ["r²SCAN+rVV10 relaxation in a fixed cell, 7 runs (46 atoms, 108 k-points): from 16 s (1 step) to 70 s (7 steps) on 16 vCPUs (Intel Xeon), summing to 5.6 min.", "r²SCAN+rVV10 single point with band energies, 3 runs (46 atoms, 30 k-points): from 17 s to 21 s (both of those: bands at 42 k-points) on 16 vCPUs (Intel Xeon), summing to 57 s.", "Together these used 1.7 vCPU-hours."]}}